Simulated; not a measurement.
{"formula": "NaDyNiWO6", "space_group": "P2_1", "property": "electronic permittivity and Born charges", "method": {"name": "HSE06 perturbation theory, with the ions held, on the structure from r²SCAN+U (U = 2.4 eV on Ni and 3 eV on W), in its magnetic order", "program": "our DFT code", "known_error": "In our tests of HSE06 on 15 magnetic insulators, beside four in which it gave no value or didn't finish, the electronic permittivity was typically 6% from the measured one, and no crystal's mean error was much over 10%, except in two compounds of Eu, whose values were 20 and 51% too high, but no tested crystal had 4f in the core."}, "notes": ["The indices and the reflectance, at normal incidence, hold well below the gap and above the vibrations, and the polarisability is by Clausius and Mossotti's relation. A single permittivity is a mean over directions, and the single index and the reflectance follow from the mean electronic permittivity. The principal indices are listed lowest first, and the birefringence is their spread.", "Tensors have x along a and y in the plane of a and b, and a Born tensor is that of the atom at its site's listed position, with a row for each direction of the field. An element's sites are numbered in the structure's order.", "The structure's stability wasn't tested in HSE06.", "The values leave out spin–orbit coupling.", "The remaining notes are on the crystal's structure and ground state.", "Dy is calculated as trivalent, with its 4f electrons held in the core, so their moment and levels are left out. Its PAW file is pslibrary's, regenerated with an added f projector that was set by agreement with VASP.", "In our tests on oxides of divalent Mn or Ni, the gap in r²SCAN with a U was mostly too narrow, by up to 1.8 eV.", "With spin–orbit coupling a gap in r²SCAN+U is usually too narrow, so it needn't be nearer the real one than the gap without.", "The ground state's values with spin–orbit coupling are our DFT code's without it, plus the changes that VASP finds in r²SCAN+U, since our DFT code can't add it with our PAW files that hold 4f electrons in the core.", "r²SCAN+U can choose the wrong magnetic order, or give one to a crystal that really has none."], "caution": "Some of these results are doubtful; see the notes after them.", "structure": {"cell": {"a": 5.314, "b": 5.496, "c": 7.741, "beta": 90.12}, "sites": [["Na", "2a", 0.2459, 0, 0.0015], ["Dy", "2a", 0.2653, 0.1027, 0.5007], ["Ni", "2a", 0.25, 0.5434, 0.7502], ["W", "2a", 0.2395, 0.5385, 0.2342], ["O", "2a", 0.0544, 0.2189, 0.7792], ["O", "2a", 0.0746, 0.2384, 0.2166], ["O", "2a", 0.1454, 0.5049, 0.4953], ["O", "2a", 0.3293, 0.568, 0.0092], ["O", "2a", 0.4401, 0.8175, 0.3139], ["O", "2a", 0.466, 0.8428, 0.687]], "relaxed_in": "r²SCAN+U (U = 2.4 eV on Ni and 3 eV on W)", "starting_structure": "a calculated one from the Open Quantum Materials Database"}, "values": {"electronic_permittivity": 4.29, "refractive_index": 2.07, "principal_refractive_indices": [2.038, 2.078, 2.099], "birefringence": 0.06, "reflectance_below_the_gap": 0.122, "electronic_polarisability_Å3_per_formula_unit": 14.1, "electronic_permittivity_tensor": [[4.32, 0, 0.01], [0, 4.41, 0], [0.01, 0, 4.16]], "born_charges_e": [{"site": "Na", "mean": 1.15, "tensor": [[1.1, -0.02, 0.1], [-0.06, 1.1, 0.03], [-0.05, -0.1, 1.24]]}, {"site": "Dy", "mean": 3.77, "tensor": [[4.05, -0.28, -0.02], [-0.28, 3.96, -0.36], [-0.02, -0.2, 3.3]]}, {"site": "Ni", "mean": 2.54, "tensor": [[2.47, 0.22, -0.25], [-0.2, 2.62, 0.02], [0.23, 0.08, 2.52]]}, {"site": "W", "mean": 6.83, "tensor": [[6.9, 0.39, 0.31], [-0.08, 7.14, -0.06], [-0.31, -0.12, 6.47]]}, {"site": "O1", "mean": -2.26, "tensor": [[-3.11, -1.13, 0.19], [-1.4, -2.27, -0.05], [0.05, -0.11, -1.4]]}, {"site": "O2", "mean": -2.32, "tensor": [[-2.06, -1.17, -0.12], [-1.1, -3.41, 0.12], [-0.23, -0.07, -1.48]]}, {"site": "O3", "mean": -2.48, "tensor": [[-2.36, 0.24, 0.43], [0.4, -2.05, 0.14], [0.33, 0.17, -3.01]]}, {"site": "O4", "mean": -2.18, "tensor": [[-1.27, -0.12, 0.45], [-0.02, -1.13, 0.21], [0.68, 0.26, -4.13]]}, {"site": "O5", "mean": -2.56, "tensor": [[-2.61, -0.99, -0.55], [-0.92, -3.34, -0.82], [-0.3, -0.5, -1.72]]}, {"site": "O6", "mean": -2.5, "tensor": [[-3.1, -0.74, -0.56], [-0.7, -2.62, -0.25], [-0.37, -0.06, -1.78]]}]}, "ground_state": {"method": "r²SCAN+U", "program": "our DFT code", "energy_above_hull_meV_per_atom": 2, "magnetic_order_without_4f_moments": "antiferromagnetic"}, "notes_on_the_results": {"notes": ["The field's k-mesh was a little too coarse. So HSE06's response is corrected by half of the change that PBEsol+U shows from that mesh to a converged one, since HSE06's electronic permittivity changed by about that share in our tests. Uncorrected, the mean electronic permittivity is 4.27.", "The remaining notes are on the crystal's structure and ground state.", "The ground state's band edges weren't searched for again with spin–orbit coupling, so its gap with that may be too wide."]}, "run_times": {"this_property": ["Our DFT code, HSE06 single point (40 atoms, 9 k-points, spin-polarised): 6.9 min on 16 vCPUs (Intel Xeon).", "Our DFT code, HSE06 DFPT permittivity and Born charges with their ground state (40 atoms, 9 k-points, spin-polarised): 42 min on 32 vCPUs (AMD EPYC).", "Our DFT code, PBEsol+U single point, 2 runs (40 atoms, spin-polarised): 48 s (24 k-points) and 2.1 min (96 k-points) on 16 vCPUs (AMD EPYC).", "Our DFT code, PBEsol+U single point with band energies, 3 runs (40 atoms, 96 k-points, spin-polarised): from 2.6 min (bands at 15 k-points) to 3.4 min (bands at 73 k-points) on 16 vCPUs (AMD EPYC), summing to 9.0 min.", "Our DFT code, PBEsol+U DFPT permittivity and Born charges with their ground state, 2 runs (40 atoms, spin-polarised): 4.5 min (9 k-points) and 25 min (24 k-points, 96-point k-mesh for the field's response in a reduced basis) on 16 vCPUs.", "Together these used 35 vCPU-hours."]}}